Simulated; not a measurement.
{"formula": "Ca2CrWO6", "space_group": "P-1", "property": "magnetocrystalline anisotropy and orbital moments", "method": {"name": "r²SCAN with spin–orbit coupling, by second variation with a local stand-in for r²SCAN's exchange–correlation kernel in the spins' response", "program": "dft", "known_error": "On insulators with first-row d³ or high-spin d⁵ ions in our tests, it missed the measured anisotropy by up to 0.35 meV per magnetic atom."}, "notes": ["The finest k-mesh has 1,440 points, with 130 empty bands and a smearing of 0.1 eV.", "An element's sites are numbered as they come in the structure.", "The remaining notes are on the crystal's structure and ground state.", "The gap in r²SCAN+U may be too narrow, but a U on Mo or W can also open a gap in a crystal that is really a metal.", "The magnetic orders were compared without spin–orbit coupling, which is strong on W, and can change which is lowest.", "r²SCAN+U can choose the wrong magnetic order, or give one to a crystal that really has none."], "caution": "Some of these results are doubtful; see the notes after them.", "values": {"anisotropy_constant_MJ_per_m3": null}, "structure": {"cell": {"a": 5.406, "b": 5.42, "c": 5.432, "alpha": 119.19, "beta": 119.31, "gamma": 90.79}, "sites": [["Ca", "2i", 0.2609, 0.7632, 0.5059], ["Cr", "1a", 0, 0, 0], ["W", "1e", 0.5, 0.5, 0], ["O", "2i", 0.158, 0.6608, 0.9164], ["O", "2i", 0.297, 0.202, 0.4967], ["O", "2i", 0.3068, 0.2035, 0.0013]], "relaxed_in": "r²SCAN+U (U = 1 eV on Cr and 3 eV on W)", "starting_structure": "a calculated one from the Materials Project"}, "ground_state": {"method": "r²SCAN+U", "program": "dft", "energy_above_hull_meV_per_atom": 42, "magnetic_order": "antiferromagnetic"}, "notes_on_the_results": {"notes": ["None of the figures below is given as a value, since r²SCAN loses the gap that the crystal has in its ground state.", "Spin–orbit coupling is added to the collinear state by second variation. In r²SCAN the spin moments within atomic spheres are Cr ±2.28, W ±0.34 μB. This calculation leaves out the U, so its moments and gap differ from the ground state's. The magnetic atoms are taken to be those of Cr and W.", "The easiest direction comes out as [1 0.09 0.32]. Spins along [0.31 0.58 1] cost 0.47 meV per magnetic atom more, and along [0.05 1 −0.13], the hardest, 2.63. The barrier between the first two is K = 1.32 MJ/m³, to within about 0.05 from the k-points and their smearing.", "Orbital moments within atomic spheres, in second variation, with the spins along [1 0.09 0.32] and then along [0.31 0.58 1], and positive where parallel to the atom's spin: Cr −0.025 and −0.022; W −0.136 and −0.147; O2 −0.001 and −0.009; O1 −0.007 and −0.001 μB.", "In the calculated order, spins are parallel out to 3.80 Å, and opposed in all of the Cr–W pairs at 3.85 Å and in all at 3.90 Å. The real crystal's pattern can be another.", "The remaining notes are on the crystal's structure and ground state.", "The crystal's relaxation moved far from the starting structure.", "The crystal's relaxation began in space group P1 with 10 atoms in the primitive cell, and ended within 0.03 Å of the higher symmetry of space group P-1.", "Another structure of this formula, one from the Materials Project in space group P2_1/c, lies 18 meV per atom below the crystal.", "The lowest calculated mixture of competing phases rests on the fitted energy of W, with which that metal's compounds are usually off by 0.1 eV for each of its atoms, and seldom by over 0.3. Alloys and other metal-rich compounds of W are left out in r²SCAN+U, and one of them might lower the mixture."]}, "run_times": {"this_property": ["r²SCAN single point with force-theorem magnetic anisotropy, 3 runs (20 atoms, spin-polarised): from 58 s (64 k-points) to 7.4 min (180 k-points, 1,440-point k-mesh for the non-self-consistent bands) on 16 vCPUs (AMD EPYC), summing to 11 min.", "pymatgen, Ewald sums of magnetic dipoles: 1 s on 4 vCPUs (AMD EPYC).", "Together these used 2.9 vCPU-hours."]}}